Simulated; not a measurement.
{"formula": "MgNbFe4", "space_group": "F-43m", "property": "magnetocrystalline anisotropy and orbital moments", "method": {"name": "r²SCAN with spin–orbit coupling, by second variation with a local stand-in for r²SCAN's exchange–correlation kernel in the spins' response", "program": "dft", "known_error": "We haven't tested its orbital moments against measurements."}, "notes": ["Orbital moments are means over a site's atoms, within atomic spheres, in second variation, and positive where parallel to the atom's spin.", "The finest k-mesh has 512 points, with 57 empty bands and a smearing of 0.1 eV.", "The remaining notes are on the crystal's structure and ground state.", "r²SCAN puts the magnetic metals Cr, Fe and Co too low in energy beside many of their compounds, so one that has been made can seem unstable, most of all where that element is among its competing phases.", "r²SCAN can give a metal moments that are too large, or that the real one lacks, and can choose the wrong order."], "values": {"anisotropy_constant_MJ_per_m3": null, "spin_magnetisation_T": 1.03, "orbital_moments_μB": {"spins along a": {"Nb": -0.026, "Fe": 0.043}}}, "structure": {"cell": {"a": 6.869}, "sites": [["Mg", "4a", 0, 0, 0], ["Nb", "4c", 0.25, 0.25, 0.25], ["Fe", "16e", 0.6258, 0.6258, 0.6258]], "relaxed_in": "r²SCAN", "starting_structure": "a calculated one from the Open Quantum Materials Database"}, "ground_state": {"method": "r²SCAN", "program": "dft", "energy_above_hull_meV_per_atom": 41, "magnetic_order": "ferrimagnetic"}, "notes_on_the_results": {"notes": ["Spin–orbit coupling is added to the collinear state by second variation. In r²SCAN the spin moments within atomic spheres are Mg −0.14, Nb −1.16, Fe 2.36 μB.", "The crystal and its order are cubic, so to second order in the coupling no direction is favoured. The fourth-order constant that is left isn't calculated. In a metal it is usually some hundredths of a MJ/m³, but can be much more where an atom has a large orbital moment."]}, "run_times": {"this_property": ["r²SCAN single point with force-theorem magnetic anisotropy (6 atoms, 8×8×8 k-mesh, spin-polarised): 31 s on 4 vCPUs (AMD EPYC)."]}}